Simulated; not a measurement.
{"formula": "Sc6AgTe2", "space_group": "Pnma", "property": "electric field gradients and quadrupole couplings", "method": {"name": "r²SCAN", "program": "dft", "known_error": "In our tests on 74 crystals, none a known magnet or with a U, 83 quadrupole couplings lay typically 10% from the measured ones, but small ones can be far off, and in four salts with nearly degenerate d orbitals Fe's Mössbauer splittings were mostly 1.6 to 3 times too large."}, "notes": ["The gradients are for atoms at rest. Vzz is the tensor's principal value of largest size. A coupling is the size of eQVzz/h, for the isotope's tabulated quadrupole moment Q (Stone, IAEA, INDC(NDS)-0833, 2021). A site's number counts its element's sites in the structure's order.", "Spin–orbit coupling is left out, which can move the gradients at and beside Te. In our tests it moved some heavy elements' by next to nothing, and Bi's in Bi₂Se₃ by over half.", "The gradients are those of the magnetic state, whose order, uneven filling of the orbitals or slight distortion can give a site a gradient or an asymmetry that the structure's symmetry forbids. Where it makes a site's atoms differ, the largest is given. An NQR line leaves out the hyperfine field of that order, which would split it."], "caution": "Some of these results are doubtful; see the notes after them.", "values": {"sites": {"Sc1": {"Vzz_1e21_V_per_m2": 0.96, "asymmetry": 0.47, "Vzz_axis": "towards a neighbouring Te", "isotope": "45Sc", "quadrupole_coupling_size_MHz": 5.1, "highest_NQR_line_MHz": 1.07}, "Sc2": {"Vzz_1e21_V_per_m2": 2.76, "asymmetry": 0.23, "Vzz_axis": "at 70° to its shortest bond (to Ag)", "isotope": "45Sc", "quadrupole_coupling_size_MHz": 14.7, "highest_NQR_line_MHz": 3.13}, "Sc3": {"Vzz_1e21_V_per_m2": -0.97, "asymmetry": 0.12, "Vzz_axis": "at 52° to its shortest bond (to Ag)", "isotope": "45Sc", "quadrupole_coupling_size_MHz": 5.19, "highest_NQR_line_MHz": 1.11}, "Sc4": {"Vzz_1e21_V_per_m2": 1.92, "asymmetry": 0.13, "Vzz_axis": "at 70° to its shortest bond (to Te)", "isotope": "45Sc", "quadrupole_coupling_size_MHz": 10.2, "highest_NQR_line_MHz": 2.19}, "Sc5": {"Vzz_1e21_V_per_m2": -1.97, "asymmetry": 0.14, "Vzz_axis": "at 62° to its shortest bond (to Te)", "isotope": "45Sc", "quadrupole_coupling_size_MHz": 10.5, "highest_NQR_line_MHz": 2.24}, "Sc6": {"Vzz_1e21_V_per_m2": -1.77, "asymmetry": 0.23, "Vzz_axis": "at 60° to its shortest bond (to Ag)", "isotope": "45Sc", "quadrupole_coupling_size_MHz": 9.4, "highest_NQR_line_MHz": 2.0}, "Ag": {"Vzz_1e21_V_per_m2": 9.49, "asymmetry": 0.54}, "Te1": {"Vzz_1e21_V_per_m2": -4.61, "asymmetry": 0.07}, "Te2": {"Vzz_1e21_V_per_m2": 8.34, "asymmetry": 0.15}}}, "structure": {"cell": {"a": 20.354, "b": 3.868, "c": 10.778}, "sites": [["Sc", "4c", 0.0073, 0.25, 0.109], ["Sc", "4c", 0.1073, 0.25, 0.8196], ["Sc", "4c", 0.1625, 0.25, 0.5313], ["Sc", "4c", 0.2688, 0.25, 0.2433], ["Sc", "4c", 0.3628, 0.25, 0.5633], ["Sc", "4c", 0.4723, 0.25, 0.875], ["Ag", "4c", 0.4227, 0.25, 0.1367], ["Te", "4c", 0.1255, 0.25, 0.2695], ["Te", "4c", 0.234, 0.25, 0.9595]], "relaxed_in": "r²SCAN", "starting_structure": "a measured one from the Crystallography Open Database"}, "ground_state": {"method": "r²SCAN", "program": "dft", "energy_above_hull_meV_per_atom": 6, "magnetic_order": "ferromagnetic", "kind_of_order_is_decided_in_this_method": false}, "notes_on_the_results": {"notes": ["At Ag, Te1 and Te2, a coarser mesh of k-points may change the gradient by up to a quarter, or by 0.04 × 10²¹ V/m² where it is small.", "The remaining notes are on the crystal's structure and ground state.", "The magnetic order is undecided, since the lowest states are too close to rank with confidence. DFT often gives a metal weak moments that the real one lacks, so this one's may not be real."]}, "run_times": {"this_property": ["r²SCAN single point with electric field gradients, 2 runs (36 atoms, spin-polarised): 3.2 min (56 k-points) and 4.4 min (120 k-points) on 16 vCPUs (AMD EPYC)."]}}